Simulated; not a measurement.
{"formula": "Sc3Ir4P4", "space_group": "Immm", "property": "electric field gradients and quadrupole couplings", "method": {"name": "r²SCAN", "program": "dft", "known_error": "These runs use's own PAW data, which differ from the ground state's."}, "notes": ["The gradients are for atoms at rest. Vzz is the tensor's principal value of largest size. A coupling is the size of eQVzz/h, for the isotope's tabulated quadrupole moment Q (Stone, IAEA, INDC(NDS)-0833, 2021). A site's number counts its element's sites in the structure's order.", "Spin–orbit coupling is left out, which can move the gradients at and beside Ir. In our tests it moved some heavy elements' by next to nothing, and Bi's in Bi₂Se₃ by over half."], "values": {"sites": {"Sc1": {"Vzz_1e21_V_per_m2": -2.63, "asymmetry": 0.3, "isotope": "45Sc", "quadrupole_coupling_size_MHz": 14.0, "highest_NQR_line_MHz": 2.97}, "Sc2": {"Vzz_1e21_V_per_m2": -0.27, "asymmetry": 0.07, "isotope": "45Sc", "quadrupole_coupling_size_MHz": 1.42, "highest_NQR_line_MHz": 0.305}, "Ir": {"Vzz_1e21_V_per_m2": -8.71, "asymmetry": 0.35, "Vzz_axis": "at 16° to its shortest bond (to P)", "isotope": "191Ir", "quadrupole_coupling_size_MHz": 172, "highest_NQR_line_MHz": 87.7}, "P1": {"Vzz_1e21_V_per_m2": 5.65, "asymmetry": 0.15}, "P2": {"Vzz_1e21_V_per_m2": 0.38, "asymmetry": 0.7}}}, "structure": {"cell": {"a": 3.873, "b": 6.792, "c": 12.634}, "sites": [["Sc", "2a", 0, 0, 0], ["Sc", "4j", 0.5, 0, 0.3812], ["Ir", "8l", 0, 0.2939, 0.3277], ["P", "4h", 0, 0.194, 0.5], ["P", "4i", 0, 0, 0.2208]], "relaxed_in": "r²SCAN", "starting_structure": "a calculated one from the Alexandria database"}, "ground_state": {"method": "r²SCAN", "program": "dft", "energy_above_hull_meV_per_atom": 75, "magnetic_order": "none"}, "notes_on_the_results": {"notes": ["By Löwdin's projections in the DFT code, Ir's d orbitals hold 8.14 electrons, and dxy + dx²−y² − (dxz + dyz)/2 − dz² is 0.00, with z along the axis of Vzz. These counts move charge from anions to cations, so they compare only between sites with like neighbours, and to about 0.03 electron. A positive imbalance makes Vzz more positive, but uneven p orbitals, which aren't counted, often outweigh it.", "The gradient at Ir is less sure than the known error says.", "At Sc1, Sc2, P1 and P2, a coarser mesh of k-points may change the gradient by up to a quarter, or by 0.04 × 10²¹ V/m² where it is small."]}, "run_times": {"this_property": ["r²SCAN single point with electric field gradients (11 atoms, 1,280 k-points): 60 s on 4 vCPUs (Intel Xeon).", "r²SCAN single point with electric field gradients on a coarser k-mesh as a check (11 atoms, 540 k-points): 74 s on 4 vCPUs (Intel Xeon).", "r²SCAN single point (11 atoms, 540 k-points): 30 s on 4 vCPUs (AMD EPYC).", "Together these used 11 vCPU-minutes."]}}